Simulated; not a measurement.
{"molecule": "Co(CO)2(NO)", "what": "The cross section and rate for the ionisation of dicarbonyl(nitrosyl)cobalt by electrons, with its polarisability, in the gas", "formula": "C2CoNO3", "ligands": {"CO": "carbonyl", "NO": "nitrosyl"}, "about": "Each species is calculated as one molecule in vacuum, in its lowest form found. Molecules are chosen to fill series, and some have never been made.", "series": ["The ions of M(CO)2(NO), in the gas", "The ions of Co(CO)ₙ(NO), in the gas"], "method": {"structure": "The lowest form found of the neutral, a singlet, from starts that the learned potential OrbMol-v2 proposed. It was relaxed in ωB97X-D3(BJ), in PySCF.", "cross_section": "The binary-encounter-Bethe (BEB) model of Kim and Rudd (Phys. Rev. A 50, 3954), a formula with no fitted constant, on the binding and kinetic energies of Hartree–Fock orbitals from PySCF 2.15.1. Those are in def2-TZVP. The level with the largest share (38%) of the orbital that ωB97X-D3(BJ)'s ion lacks is moved to ωB97M-V's vertical ionisation energy, as is any that lies above that, and the others keep Hartree–Fock's energies, which are often too deep. The rates depend strongly on those levels, so they're rougher than the peak. It's the total over all the ions that a collision gives, but leaves out excitation followed by autoionisation. Orbitals of like energies are listed together. Atoms beyond Ne have that basis uncontracted, and SBKJC core potentials, after Huo and Kim (Chem. Phys. Lett. 319, 576). Ionisation from those cores is left out.", "on_G₀W₀'s_levels": "The same sum, on ωB97X-D3(BJ)'s orbitals in that basis, with their binding energies from PySCF's G₀W₀ (density-fitted, by analytic continuation), and with no level moved. Each estimates a band of the photoelectron spectrum, without spin–orbit coupling, though beyond about 20 eV a real band often breaks up into satellites. Levels that DFT puts deeper than 40 eV only keep DFT's energies, and are marked so. A level's make-up is Löwdin's, in the free atoms' orbitals. Each spin has levels of its own, which only roughly stand for the ion's multiplets.", "dipole_and_polarisability": "ωB97M-V without its VV10 term, in PySCF, with all electrons in x2c-TZVPPall and diffuse functions. The polarisability is the electronic part alone, from the dipole in small static fields."}, "checks_against_measurements": ["On 1 measured peak cross section of a transition metal's compound, BEB on Hartree–Fock's levels is off by 0.30 Å² (2.0%), but that is too few to judge. BEB on G₀W₀'s levels is off by 9.7%.", "The rates, and the cross sections away from the peak, aren't checked.", "On 23 measured first photoelectron bands of transition metals' compounds (mostly closed shells), G₀W₀ is off by a mean of 0.25 eV (2.6%) and at most 0.7 eV, which passes the limit of 5% that was set beforehand. Their deeper levels aren't checked.", "On 16 measured polarisabilities (of hydrides, halides, three metallocenes and OsO4), ωB97M-V is off by a mean of 0.31 Å³ (3.6%), which passes the limit of 6% that was set beforehand, as do its trends. It had no case like this one, so this counts as unchecked."], "doubts": ["Some of these results are doubtful; see the notes after them."], "vertical_ionisation_energy_eV": {"ωB97M-V": 7.85, "PBE0-D3(BJ)": 8.01, "r²SCAN-D4": 8.28, "B2GP-PLYP-D3(BJ)": 7.68, "CCSD(T)": 7.91}, "Hartree–Fock_orbitals_[binding_eV,kinetic_eV,electrons]": [[7.7, 61.1, 1, "moved to the ionisation energy"], [10.2, 65.0, 2, "moved to the ionisation energy"], [13.4, 172.2, 1], [13.5, 73.0, 1], [13.7, 57.1, 1], [14.4, 187.1, 1], [14.7, 124.3, 1], [15.2, 89.2, 1], [16.9, 115.1, 1], [17.1, 100.0, 1], [17.5, 55.9, 2], [17.5, 89.7, 1], [17.9, 53.9, 2], [18.1, 59.7, 1], [18.5, 155.9, 1], [18.8, 57.4, 2], [18.8, 63.0, 1], [18.9, 144.2, 1], [19.3, 57.1, 2], [19.5, 166.3, 1], [19.7, 63.3, 1], [20.3, 134.9, 1], [20.9, 140.8, 1], [22.6, 79.4, 1], [22.6, 95.2, 1], [22.8, 67.9, 2], [23.4, 84.1, 1], [27.0, 73.6, 1], [39.5, 72.8, 1], [41.7, 77.9, 5], [77.8, 113.5, 3], [87.1, 116.2, 3], [121.7, 60.0, 1], [129.5, 61.0, 1], [309.9, 436.1, 4], [425.1, 602.0, 2], [562.0, 794.4, 6]], "BEB_cross_section_Å²": {"8 eV": 0.0315, "10 eV": 0.475, "12 eV": 0.895, "15 eV": 1.49, "20 eV": 2.78, "30 eV": 5.82, "50 eV": 9.04, "70 eV": 10.3, "100 eV": 10.8, "200 eV": 9.62, "500 eV": 6.3, "1000 eV": 4.01}, "its_peak": {"eV": 102, "Å²": 10.8}, "BEB_rate_coefficient_for_Maxwellian_electrons_m³_per_s": {"kT = 2 eV": {"value": 4.8e-16, "with_the_methods'_highest_and_lowest_ionisation_energies": [3.6e-16, 5.3e-16]}, "kT = 3 eV": {"value": 2.6e-15, "with_the_methods'_highest_and_lowest_ionisation_energies": [2.1e-15, 2.8e-15]}, "kT = 5 eV": {"value": 1.3e-14, "with_the_methods'_highest_and_lowest_ionisation_energies": [1.1e-14, 1.3e-14]}, "kT = 10 eV": {"value": 6.2e-14, "with_the_methods'_highest_and_lowest_ionisation_energies": [5.8e-14, 6.4e-14]}}, "on_G₀W₀'s_levels": {"G₀W₀_levels_[binding_eV,kinetic_eV,electrons,make-up]": [[8.1, 91.8, 1, "35% N 2p, 32% O 2p"], [8.3, 91.9, 1, "32% O 2p, 32% N 2p"], [8.5, 148.8, 1, "66% Co 3d"], [8.8, 167.8, 2, "79% Co 3d"], [9.1, 160.3, 1, "61% Co 3d"], [9.3, 161.6, 1, "67% Co 3d"], [9.6, 192.3, 1, "88% Co 3d"], [9.9, 193.3, 1, "89% Co 3d"], [10.4, 190.5, 1, "83% Co 3d"], [14.7, 61.0, 1, "48% O 2p, 42% N 2p"], [14.8, 53.4, 1, "51% O 2p, 39% N 2p"], [15.3, 60.3, 1, "37% C 2s, 27% C 2p"], [15.5, 85.8, 1, "29% Co 3d, 24% C 2s"], [15.9, 70.6, 1, "36% O 2p"], [16.3, 57.1, 4, "52% O 2p, 21% N 2p"], [16.5, 56.2, 7, "65% O 2p, 28% C 2p"], [16.7, 64.2, 1, "41% O 2p"], [17.2, 68.3, 1, "45% O 2p"], [19.5, 70.0, 4, "50% O 2p, 21% C 2s"], [20.6, 73.8, 1, "36% N 2s, 20% O 2s"], [22.3, 75.1, 1, "40% N 2s, 21% O 2s"], [34.6, 75.5, 1, "47% O 2s, 26% N 2s"], [35.5, 78.9, 5, "56% O 2s"], [67.7, 113.7, 3, "99% Co 3p", "DFT's"], [70.1, 114.8, 3, "99% Co 3p", "DFT's"], [105.8, 59.9, 1, "97% Co 3s", "DFT's"], [108.1, 60.3, 1, "97% Co 3s", "DFT's"], [283.4, 435.4, 4, "99% C 1s", "DFT's"], [395.1, 601.4, 2, "100% N 1s", "DFT's"], [525.5, 793.7, 6, "100% O 1s", "DFT's"]], "BEB_cross_section_Å²": {"10 eV": 0.324, "12 eV": 0.88, "15 eV": 1.65, "20 eV": 3.66, "30 eV": 7.48, "50 eV": 11.3, "70 eV": 12.7, "100 eV": 13.2, "200 eV": 11.8, "500 eV": 7.77, "1000 eV": 4.95}, "its_peak": {"eV": 101, "Å²": 13.2}, "BEB_rate_coefficient_for_Maxwellian_electrons_m³_per_s": {"kT = 2 eV": 4.2e-16, "kT = 3 eV": 2.7e-15, "kT = 5 eV": 1.5e-14, "kT = 10 eV": 7.8e-14}, "agreement": "Its first level, at 8.14 eV, is 4% above ωB97M-V's vertical ionisation energy. Its peak is 23% above that on Hartree–Fock's levels, and its rate at kT = 3 eV is 4% above theirs."}, "in_ωB97M-V": {"dipole_moment_D": 2.23, "mean_polarisability_Å³": 11.7}, "atoms_in_ωB97X-D3(BJ)_Å": "Co 0.000 0.000 0.000; C -0.328 1.136 -1.415; O -0.509 1.911 -2.222; C 1.691 -0.706 -0.206; O 2.762 -1.073 -0.265; N -0.631 0.327 1.551; O -1.018 0.606 2.620", "notes_on_the_results": {"doubts": ["In ωB97M-V, Co(CO)2(NO) is a mixture of spins (⟨S²⟩ is 1.17, against 0.00 for a pure singlet), and no energy is corrected for that.", "In ωB97M-V, Co(CO)2(NO)⁺ at the neutral's structure is a mixture of spins (⟨S²⟩ is 1.33, against 0.75 for a pure doublet), and no energy is corrected for that."]}, "run_times": ["ωB97X-D3(BJ) relaxations of a neutral species, with its vibrations, and its single points in four functionals and with spin–orbit coupling, and its ions at that structure, its Hartree–Fock orbitals and its dipole in small fields, in PySCF (7 atoms): 1,044 s on 8 vCPUs (AMD EPYC).", "ωB97X-D3(BJ) single points of a neutral and its cation, with the neutral's Hartree–Fock orbitals and G0W0 levels, in PySCF (7 atoms): 258 s on 4 vCPUs (AMD EPYC)."]}